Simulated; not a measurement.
{"series": "Ions by the loss of NHtBu from Se(NHtBu)X, in the gas", "what_changes": "the ligand X", "about": "These values are gathered from the members' own records, and the series may have further members that aren't given here. A pair of members is compared in the methods that have both. The methods disagree on it if two put it in opposite orders, each by more than any stated margin, and it's otherwise too close to tell if one is within that margin. Signs are counted likewise. A percentage is null where the mean size is within the margin. Agreement between methods doesn't show that they're right.", "quantities": [{"quantity": "the threshold at 0 K of dissociative attachment, with the electron on what is lost, in eV", "methods_and_checks": ["A threshold is the least energy that an electron has to bring for the parts at rest, with no barrier or resonance calculated, and a negative one means that the step gives out energy. Single points in PySCF, in a triple-zeta basis with diffuse functions (quadruple zeta for CCSD(T)), on ωB97X-D3(BJ) structures, with a shared spin–orbit shift and, unless the value is vertical, zero-point energy. A member may never have been made. Each ion has the lowest form that any start reached. Other isomers weren't searched for, and may lie lower. Thresholds of attachment aren't checked against measurements."], "members": [{"member": "e⁻ + SeH(NHtBu) → SeH + NHtBu⁻ (X = H)", "ωB97M-V": 1.47, "PBE0-D3(BJ)": 1.59, "r²SCAN-D4": 1.43, "B2GP-PLYP-D3(BJ)": 1.49, "CCSD(T)": 1.44}, {"member": "e⁻ + SeMe(NHtBu) → SeMe + NHtBu⁻ (X = Me)", "ωB97M-V": 1.52, "PBE0-D3(BJ)": 1.62, "r²SCAN-D4": 1.48, "B2GP-PLYP-D3(BJ)": 1.54, "CCSD(T)": 1.52}, {"member": "e⁻ + SeCl(NHtBu) → SeCl + NHtBu⁻ (X = Cl)", "ωB97M-V": 1.77, "PBE0-D3(BJ)": 1.91, "r²SCAN-D4": 1.79, "B2GP-PLYP-D3(BJ)": 1.84, "CCSD(T)": 1.77}, {"member": "e⁻ + Se(NH2)(NHtBu) → Se(NH2) + NHtBu⁻ (X = NH2, amido)", "ωB97M-V": 1.42, "PBE0-D3(BJ)": 1.5, "r²SCAN-D4": 1.35, "B2GP-PLYP-D3(BJ)": 1.43, "CCSD(T)": 1.43}], "agreement": {"margin": 0.05, "all methods": {"on_each_member's_sign": {"agree": 4, "disagree": 0}, "on_each_pair's_order": {"agree": 4, "disagree": 0, "too_close_to_tell": 2}}, "PBE0-D3(BJ) against ωB97M-V": {"on_each_member's_sign": {"agree": 4, "disagree": 0}, "on_each_pair's_order": {"agree": 4, "disagree": 0, "too_close_to_tell": 2}, "mean_difference": 0.11, "mean_absolute_difference_as_percent_of_the_mean_size": 7.1, "mean_absolute_difference_in_changes_between_members_as_percent_of_their_mean_size": 18.2}, "r²SCAN-D4 against ωB97M-V": {"on_each_member's_sign": {"agree": 4, "disagree": 0}, "on_each_pair's_order": {"agree": 4, "disagree": 0, "too_close_to_tell": 2}, "mean_difference": -0.0325, "mean_absolute_difference_as_percent_of_the_mean_size": 2.8, "mean_absolute_difference_in_changes_between_members_as_percent_of_their_mean_size": 24.5}, "B2GP-PLYP-D3(BJ) against ωB97M-V": {"on_each_member's_sign": {"agree": 4, "disagree": 0}, "on_each_pair's_order": {"agree": 4, "disagree": 0, "too_close_to_tell": 2}, "mean_difference": 0.03, "mean_absolute_difference_as_percent_of_the_mean_size": 1.9, "mean_absolute_difference_in_changes_between_members_as_percent_of_their_mean_size": 16.4}, "CCSD(T) against ωB97M-V": {"on_each_member's_sign": {"agree": 4, "disagree": 0}, "on_each_pair's_order": {"agree": 4, "disagree": 0, "too_close_to_tell": 2}, "mean_difference": -0.005, "mean_absolute_difference_as_percent_of_the_mean_size": 0.6, "mean_absolute_difference_in_changes_between_members_as_percent_of_their_mean_size": 10.9}}}, {"quantity": "the threshold at 0 K of dissociative ionisation, in eV", "methods_and_checks": ["A threshold is the least energy that an electron has to bring for the parts at rest, with no barrier or resonance calculated, and a negative one means that the step gives out energy. Single points in PySCF, in a triple-zeta basis with diffuse functions (quadruple zeta for CCSD(T)), on ωB97X-D3(BJ) structures, with a shared spin–orbit shift and, unless the value is vertical, zero-point energy. A member may never have been made. Each ion has the lowest form that any start reached. Other isomers weren't searched for, and may lie lower. The check that follows covers only the members that are marked as within it. On 16 measured thresholds of dissociative ionisation (of halomethanes, three hydrides and three carbonyls), ωB97M-V is off by a mean of 0.25 eV (2.1%), which passes the limit of 3% that was set beforehand, as do its trends."], "members": [{"member": "e⁻ + SeH(NHtBu) → SeH⁺ + NHtBu + 2 e⁻ (X = H)", "ωB97M-V": 11.98, "PBE0-D3(BJ)": 11.98, "r²SCAN-D4": 11.88, "B2GP-PLYP-D3(BJ)": 11.93, "CCSD(T)": 12.0}, {"member": "e⁻ + SeMe(NHtBu) → SeMe⁺ + NHtBu + 2 e⁻ (X = Me)", "ωB97M-V": 11.1, "PBE0-D3(BJ)": 11.04, "r²SCAN-D4": 10.92, "B2GP-PLYP-D3(BJ)": 11.08, "CCSD(T)": 11.19}, {"member": "e⁻ + SeCl(NHtBu) → SeCl⁺ + NHtBu + 2 e⁻ (X = Cl)", "ωB97M-V": 11.84, "PBE0-D3(BJ)": 11.8, "r²SCAN-D4": 11.66, "B2GP-PLYP-D3(BJ)": 11.84, "CCSD(T)": 11.91}, {"member": "e⁻ + Se(NH2)(NHtBu) → Se(NH2)⁺ + NHtBu + 2 e⁻ (X = NH2, amido)", "note": "In ωB97M-V, Se(NH2)⁺ is a mixture of spins (⟨S²⟩ is 0.27, against 0.00 for a pure singlet), and no energy is corrected for that.", "ωB97M-V": 10.69, "PBE0-D3(BJ)": 10.7, "r²SCAN-D4": 10.58, "B2GP-PLYP-D3(BJ)": 10.71, "CCSD(T)": 10.72}], "agreement": {"margin": 0.05, "all methods": {"on_each_member's_sign": {"agree": 4, "disagree": 0}, "on_each_pair's_order": {"agree": 6, "disagree": 0}}, "PBE0-D3(BJ) against ωB97M-V": {"on_each_member's_sign": {"agree": 4, "disagree": 0}, "on_each_pair's_order": {"agree": 6, "disagree": 0}, "mean_difference": -0.0225, "mean_absolute_difference_as_percent_of_the_mean_size": 0.2, "mean_absolute_difference_in_changes_between_members_as_percent_of_their_mean_size": 5.4}, "r²SCAN-D4 against ωB97M-V": {"on_each_member's_sign": {"agree": 4, "disagree": 0}, "on_each_pair's_order": {"agree": 6, "disagree": 0}, "mean_difference": -0.142, "mean_absolute_difference_as_percent_of_the_mean_size": 1.2, "mean_absolute_difference_in_changes_between_members_as_percent_of_their_mean_size": 6.7}, "B2GP-PLYP-D3(BJ) against ωB97M-V": {"on_each_member's_sign": {"agree": 4, "disagree": 0}, "on_each_pair's_order": {"agree": 6, "disagree": 0}, "mean_difference": -0.0125, "mean_absolute_difference_as_percent_of_the_mean_size": 0.2, "mean_absolute_difference_in_changes_between_members_as_percent_of_their_mean_size": 5.0}, "CCSD(T) against ωB97M-V": {"on_each_member's_sign": {"agree": 4, "disagree": 0}, "on_each_pair's_order": {"agree": 6, "disagree": 0}, "mean_difference": 0.0525, "mean_absolute_difference_as_percent_of_the_mean_size": 0.5, "mean_absolute_difference_in_changes_between_members_as_percent_of_their_mean_size": 5.4}}}, {"quantity": "the threshold at 0 K of dissociative attachment, with the electron on what remains, in eV", "methods_and_checks": ["A threshold is the least energy that an electron has to bring for the parts at rest, with no barrier or resonance calculated, and a negative one means that the step gives out energy. Single points in PySCF, in a triple-zeta basis with diffuse functions (quadruple zeta for CCSD(T)), on ωB97X-D3(BJ) structures, with a shared spin–orbit shift and, unless the value is vertical, zero-point energy. A member may never have been made. Each ion has the lowest form that any start reached. Other isomers weren't searched for, and may lie lower. Thresholds of attachment aren't checked against measurements."], "members": [{"member": "e⁻ + SeH(NHtBu) → SeH⁻ + NHtBu (X = H)", "ωB97M-V": 0.13, "PBE0-D3(BJ)": 0.11, "r²SCAN-D4": -0.05, "B2GP-PLYP-D3(BJ)": 0.15, "CCSD(T)": 0.13}, {"member": "e⁻ + SeMe(NHtBu) → SeMe⁻ + NHtBu (X = Me)", "ωB97M-V": 0.6, "PBE0-D3(BJ)": 0.6, "r²SCAN-D4": 0.45, "B2GP-PLYP-D3(BJ)": 0.62, "CCSD(T)": 0.61}, {"member": "e⁻ + SeCl(NHtBu) → SeCl⁻ + NHtBu (X = Cl)", "ωB97M-V": 0.12, "PBE0-D3(BJ)": 0.18, "r²SCAN-D4": 0.09, "B2GP-PLYP-D3(BJ)": 0.19, "CCSD(T)": 0.14}, {"member": "e⁻ + Se(NH2)(NHtBu) → Se(NH2)⁻ + NHtBu (X = NH2, amido)", "ωB97M-V": 0.84, "PBE0-D3(BJ)": 0.85, "r²SCAN-D4": 0.71, "B2GP-PLYP-D3(BJ)": 0.86, "CCSD(T)": 0.83}], "agreement": {"margin": 0.05, "all methods": {"on_each_member's_sign": {"agree": 3, "disagree": 0, "too_close_to_tell": 1}, "on_each_pair's_order": {"agree": 5, "disagree": 0, "too_close_to_tell": 1}}, "PBE0-D3(BJ) against ωB97M-V": {"on_each_member's_sign": {"agree": 4, "disagree": 0}, "on_each_pair's_order": {"agree": 5, "disagree": 0, "too_close_to_tell": 1}, "mean_difference": 0.0125, "mean_absolute_difference_as_percent_of_the_mean_size": 5.3, "mean_absolute_difference_in_changes_between_members_as_percent_of_their_mean_size": 9.5}, "r²SCAN-D4 against ωB97M-V": {"on_each_member's_sign": {"agree": 3, "disagree": 0, "too_close_to_tell": 1}, "on_each_pair's_order": {"agree": 5, "disagree": 0, "too_close_to_tell": 1}, "mean_difference": -0.122, "mean_absolute_difference_as_percent_of_the_mean_size": 29.0, "mean_absolute_difference_in_changes_between_members_as_percent_of_their_mean_size": 17.9}, "B2GP-PLYP-D3(BJ) against ωB97M-V": {"on_each_member's_sign": {"agree": 4, "disagree": 0}, "on_each_pair's_order": {"agree": 5, "disagree": 0, "too_close_to_tell": 1}, "mean_difference": 0.0325, "mean_absolute_difference_as_percent_of_the_mean_size": 7.7, "mean_absolute_difference_in_changes_between_members_as_percent_of_their_mean_size": 5.7}, "CCSD(T) against ωB97M-V": {"on_each_member's_sign": {"agree": 4, "disagree": 0}, "on_each_pair's_order": {"agree": 5, "disagree": 0, "too_close_to_tell": 1}, "mean_difference": 0.005, "mean_absolute_difference_as_percent_of_the_mean_size": 2.4, "mean_absolute_difference_in_changes_between_members_as_percent_of_their_mean_size": 3.8}}}]}